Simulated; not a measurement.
{"formula": "AgScS2", "space_group": "R-3m", "property": "spin–orbit splittings at the band edges", "method": {"name": "r²SCAN with spin–orbit coupling", "program": "dft", "known_error": "In our tests on 11 semiconductors with no atom heavier than tellurium, r²SCAN's split-off energies were typically 5% under the measured ones (in Carrier and Wei, arXiv:cond-mat/0403409), while its gaps are usually too narrow, and its spin splittings have had only one test against measurement (Sakano et al., arXiv:1205.3005)."}, "notes": ["The bands, and so the gap, were made self-consistent with spin–orbit coupling, with no atom moved.", "The crystal has an inversion, which with time reversal keeps every level twofold, so no band's spins are split.", "Coordinates of k are in the reciprocal axes of the conventional cell.", "The remaining notes are on the crystal's structure and ground state.", "r²SCAN puts Cu's and Ag's filled d levels too high, so such a compound's gap is typically 0.6 to 1.1 eV too narrow, and can close."], "caution": "The crystal's structure or ground state is in some doubt; see the notes after the results.", "values": {"r²SCAN_gap_without_the_coupling_eV": 1.71, "r²SCAN_gap_with_the_coupling_eV": 1.7, "valence_top_at": "zone-boundary point k = (0, 0, 1.5)", "conduction_bottom_at": "zone-boundary point k = (0, 0.5, 1)", "valence_spin_splitting_meV": 0, "valence_spin_splitting_coefficient_α_eV_Å": 0, "conduction_spin_splitting_meV": 0, "conduction_spin_splitting_coefficient_α_eV_Å": 0}, "structure": {"cell": {"a": 3.769, "c": 18.953}, "sites": [["Ag", "3a", 0, 0, 0], ["Sc", "3b", 0, 0, 0.5], ["S", "6c", 0, 0, 0.2416]], "relaxed_in": "r²SCAN", "starting_structure": "a calculated one from the Alexandria database"}, "ground_state": {"method": "r²SCAN", "program": "dft", "energy_above_hull_meV_per_atom": 29, "magnetic_order": "none"}, "notes_on_the_results": {"notes": ["Without the coupling, neither edge is a threefold level that lies clear of the other bands, so no split-off energy is given.", "The remaining notes are on the crystal's structure and ground state.", "The crystal's relaxation began in space group C2/m with 4 atoms in the primitive cell, and ended within 0.03 Å of the higher symmetry of space group R-3m.", "The crystal lies 29 meV per atom above another structure of this formula, one from Alexandria in space group C2."]}, "run_times": {"this_property": ["r²SCAN+SOC single point with band energies (4 atoms, 108 k-points, with a search for the band edges over many further k-points): 3 s on 16 vCPUs (AMD EPYC)."]}}